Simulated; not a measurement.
{"step": "MoOF2* → MoF2* + O*", "face": "Mo(110)", "about": "Part of a network of reactions for the thermal atomic layer deposition of Mo on itself. The slab was cut from the crystal at rev-vdW-DF2's lattice (a = 3.149 Å), and is 6.7 Å thick, with its lowest 50% of atoms held. In rev-vdW-DF2's tests of this slab with Cl, CO and an adatom, a finer k-mesh than the energies' moved an energy of adsorption by up to 0.03 eV (1.5%), a wider cell (where the site was the same) by 0.02 eV (0.8%), and more held layers by 0.02 eV (0.9%), where the percentages are of those energies' mean size. ", "method": "Plane-wave PAW DFT in our DFT code. rev-vdW-DF2 made the structures and vibrations, from starts that learned potentials proposed, and r²SCAN+rVV10, optB88-vdW and RPBE are single points on those structures. optB88-vdW is close kin to rev-vdW-DF2, so their agreement shows little, and RPBE has no dispersion, so it binds large fragments too weakly. A star marks what is adsorbed. Each fragment is alone in its cell on a clean face, where a film that grows is crowded and rough. Energies are electronic, with no zero-point energy unless they say so. The slab is Mo64, with its lowest 32 atoms held, in a cell of 1.12 nm² by 22.5 Å, with a dipole correction. Its k-mesh is 2×2 shifted for structures and 3×3 for energies, which are extrapolated from a Gaussian smearing of 0.2 eV. Each energy had a search for lower electronic states. rev-vdW-DF2's also tested for a magnet, and the other methods have spin only where it found one. Wavenumbers are with the slab held still, so by the reduced mass the stretch of a bond to one of its atoms is too low, by up to about half where that atom is much the lighter. Reactants and products are each at their lowest found, and apart, from runs that aren't among those timed here. Atoms count as bonded within 1.22 times the sum of their covalent radii plus 0.1 Å, and hollows of different stacking aren't told apart.", "search": "The learned potential PET-MAD began 18 scans and 40 guesses with the bonds half made, and refined the lowest, which it also tried at 24 other places. Another learned potential climbed from 32 copies of the lowest tops. DFT tried 3 of the lowest paths, and a lower one may exist. Moves between sites and conformers are taken to be faster than the step. One calculator jumped between all these structures, which is the likely cause of any warning on its trajectory's energy.", "known_errors": ["Against 15 barriers of small molecules on Ru, Rh, Ir and NiAl, derived from measurements (three are those of functionals that match molecular beams, one of them RPBE), the mean absolute error was 0.41 eV (46% of the mean size) in rev-vdW-DF2, 0.50 (55%) in r²SCAN+rVV10, 0.35 (39%) in optB88-vdW and 0.16 (18%) in RPBE. On average rev-vdW-DF2 put the 7 from the gas 0.56 eV (77%) too low, the 5 splittings on the surface 0.29 eV (31%) too low and the 3 recombinations 0.28 eV (22%) too high. In rev-vdW-DF2, 29 differences between them of over 0.2 eV (0.87 on average) were 58% off, and 86% had the right sign. So rev-vdW-DF2 missed our pass mark (0.2 eV and 25%, with differences under 50% off and 85% right in sign). RPBE met it. Trends between faces are barely tested. No measured case had a halogen, a precursor or a large ligand, or was on Mo or a silicide.", "In all 26 whole reactions that were checked against tabulated enthalpies (of metal halides, carbonyls and RuO₄), all four methods put the way from the gaseous precursor to the film too far uphill, by a mean 1.6 to 1.9 eV a molecule (47% to 57% of the mean size). Their spread doesn't show this error, and how it's shared among the steps is unknown.", "A random 162 steps were searched again on PET-MAD alone, about three times as hard and from another seed. In rev-vdW-DF2 its top was over 0.1 eV lower (about 14% of a typical barrier) in 24, and that much higher in 11. Only 10 of the lower ones were converged saddles that lead to the products, and those were at most 0.5 eV lower.", "As a test of the program alone, VASP made r²SCAN+rVV10 single points on the same structures for 1099 steps of smaller fragments without spin. Its barriers differed from our DFT code's by a mean 0.004 eV (0.6% of their mean size), and by at most 0.03."], "outcome": "The top is a saddle that was converged on DFT's forces, with a negative curvature along its mode. DFT relaxations from its two sides gave the structures before and after it. Those could stop at 0.05 eV/Å, so either may be a shelf and no true minimum.", "top_above_the_reactants_eV": {"rev-vdW-DF2": 0.24, "r²SCAN+rVV10": 0.24, "optB88-vdW": 0.22, "RPBE": 0.23, "range": "0.02 eV, 9% of their mean size (0.02 eV without RPBE)"}, "reaction_energy_eV": {"rev-vdW-DF2": -0.71, "r²SCAN+rVV10": -0.76, "optB88-vdW": -0.73, "RPBE": -0.63, "range": "0.13 eV, 18% of their mean size (0.05 eV without RPBE)", "signs": "agree"}, "rates": {"about": "By transition-state theory, at kT/h over the highest in free energy of the top and the two sides, with no tunnelling, diffusion or count of equivalent paths. Where two fragments meet, a constant is per site, and is to be multiplied by both coverages. The adsorbate's atoms vibrate harmonically on a rigid slab, with imaginary modes and those under 50 cm⁻¹ raised to that, which understates the entropy of what is loosely bound.", "°C": [200, 300, 400], "forward": {"rev-vdW-DF2_zero_point_change_to_the_top_eV": -0.01, "rev-vdW-DF2_prefactor_over_the_top_at_300_°C_per_s": "2.4e+12", "log10_rate_constant_per_s": {"rev-vdW-DF2": [9.9, 10.3, 10.6], "r²SCAN+rVV10": [9.9, 10.3, 10.7], "optB88-vdW": [10.1, 10.5, 10.8], "RPBE": [10.0, 10.4, 10.7], "range": [0.2, 0.2, 0.2], "range_without_RPBE": [0.2, 0.2, 0.2]}}, "backward": {"rev-vdW-DF2_zero_point_change_to_the_top_eV": -0.01, "rev-vdW-DF2_prefactor_over_the_top_at_300_°C_per_s": "9.9e+12", "log10_rate_constant_per_s": {"rev-vdW-DF2": [3.0, 4.7, 6.0], "r²SCAN+rVV10": [2.5, 4.4, 5.7], "optB88-vdW": [2.9, 4.7, 6.0], "RPBE": [4.0, 5.6, 6.7], "range": [1.5, 1.2, 1.0], "range_without_RPBE": [0.5, 0.3, 0.3]}}}, "in_rev-vdW-DF2": {"apart": {"MoOF2*": "Mo to 4 Mo; F to 1 Mo; O to 3 Mo", "MoF2*": "Mo to 4 Mo; F to 1 Mo (×2)", "O*": "O to 3 Mo"}, "along_the_path": {"before": {"eV_against_the_top_on_the_structures_mesh": -0.23, "parting_Mo1–O4_Å": 2.08, "bonded": "Mo to 4 Mo; F to 1 Mo; O to 3 Mo"}, "top": {"eV_against_the_top_on_the_structures_mesh": 0.0, "parting_Mo1–O4_Å": 2.72, "bonded": "Mo to 4 Mo; F to 1 Mo; O to 3 Mo"}, "after": {"eV_against_the_top_on_the_structures_mesh": -0.02, "parting_Mo1–O4_Å": 2.97, "bonded": "Mo to 4 Mo; F to 1 Mo; O to 3 Mo"}}, "at_the_top": {"bonds_to_the_slab_Å": {"Mo1–Mo(s)": [2.48, 2.5, 2.86, 3.22], "F2–Mo(s)": [2.23], "O4–Mo(s)": [2.0, 2.06, 2.13]}, "own_bonds_Å": {"Mo1–F2": 1.96, "Mo1–F3": 1.89}, "bader_charge_e": -1.42, "bader_charges_e": {"Mo1": 0.97, "F2": -0.68, "F3": -0.63, "O4": -1.07}, "work_function_eV": {"clean": 4.84, "with_it": 5.07}, "d_band_centre_of_the_bonded_atoms_when_clean_eV": -0.21, "largest_move_of_a_slab_atom_Å": 0.16, "wavenumbers_cm-1": "55 68 105 117 167 194 244 284 378 469 501 609", "structure_Å": "Mo1 0.00 0.00 2.02; F2 1.50 -1.23 2.30; F3 -1.27 0.69 3.24; O4 -0.68 2.52 1.25; Mo(s) -1.10 -1.06 0.06; Mo(s) -2.07 1.54 0.10; Mo(s) 1.74 -1.17 0.08; Mo(s) 0.76 1.44 0.12; Mo(s) -0.19 4.07 0.09"}}, "doubts": ["Some of these results are doubtful; see the notes after them."], "notes_on_the_results": {"doubts": ["On a rigid slab the saddle has no imaginary mode, so its lowest one is left out of the rates."]}, "run_times": ["a search for a fragment's poses with the learned potential PET-MAD (68 atoms): 349 s on 16 vCPUs (AMD EPYC).", "a search for a step's saddles with the learned potential PET-MAD (68 atoms): 710 s on 16 vCPUs (AMD EPYC).", "rev-vdW-DF2 search for a saddle and its ends in our DFT code, with the learned potential PET-MAD choosing the steps, 2 runs (68 atoms): 501 to 2,363 s each on 16 vCPUs (AMD EPYC).", "rev-vdW-DF2 relaxation of a slab in our DFT code (64 atoms): 29 s on 16 vCPUs (AMD EPYC).", "rev-vdW-DF2 single point on a slab in our DFT code, with a search for lower electronic states, 3 runs (64 to 68 atoms): 19 to 394 s each on 16 vCPUs (AMD EPYC).", "r²SCAN+rVV10 single point on a slab in our DFT code, with a search for lower electronic states, 2 runs (64 to 68 atoms): 123 to 203 s each on 16 vCPUs (AMD EPYC).", "optB88-vdW single point on a slab in our DFT code, with a search for lower electronic states, 2 runs (64 to 68 atoms): 37 to 84 s each on 16 vCPUs (AMD EPYC).", "RPBE single point on a slab in our DFT code, with a search for lower electronic states, 2 runs (64 to 68 atoms): 32 to 59 s each on 16 vCPUs (AMD EPYC).", "searches for saddles and their ends with a learned potential, and not DFT (68 atoms): 22 s on one shared H100.", "rev-vdW-DF2 force constants of an adsorbate by finite differences in our DFT code (68 atoms): 495 s on 16 vCPUs (AMD EPYC)."]}